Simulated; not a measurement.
{"formula": "CoIn2SnO6", "space_group": "R3", "property": "band gap and magnetic moments under pressure", "method": {"name": "r²SCAN+U (U = 2.3 eV on Co), from cells of slightly less and more volume with the shape and atoms relaxed, at 0 K", "program": "dft", "known_error": "In our tests of r²SCAN on nine mostly stiff crystals without moments, the gap's dE/d ln V was on average 1.0 eV from the measured one and its dE/dP 7 meV per GPa, though a soft crystal's error per GPa can be many times that, and those tests say nothing of a magnet's slopes."}, "notes": ["The slopes leave out spin–orbit coupling, which can change them.", "The remaining notes are on the crystal's structure and ground state.", "In our tests on oxides, the gap in r²SCAN with a U missed measured ones by 0.5 eV on average, and was about as often too wide as too narrow.", "r²SCAN+U can choose the wrong magnetic order, or give one to a crystal that really has none."], "structure": {"cell": {"a": 5.403, "c": 14.301}, "sites": [["Co", "3a", 0, 0, 0], ["In", "3a", 0, 0, 0.2167], ["In", "3a", 0, 0, 0.718], ["Sn", "3a", 0, 0, 0.5067], ["O", "9b", 0.012, 0.7123, 0.6056], ["O", "9b", 0.0205, 0.3131, 0.1075]], "relaxed_in": "r²SCAN+U (U = 2.3 eV on Co)", "starting_structure": "a calculated one from the Alexandria database"}, "values": {"gap_slope_with_pressure_meV_per_GPa": 7.5, "gap_slope_with_log_volume_eV": -1.26, "least_direct_gap_slope_with_log_volume_eV": -1.26, "log_moment_slope_with_log_volume": 0.01, "hydrostatic_bulk_modulus_GPa": 169}, "ground_state": {"method": "r²SCAN+U", "program": "dft", "energy_above_hull_meV_per_atom": 26, "band_gap_eV": 1.42, "band_gap_with_spin_orbit_eV": 1.42, "magnetic_order": "antiferromagnetic"}, "notes_on_the_results": {"notes": ["With 2% less and more volume (steps of 0.02 in ln V), and the shape and atoms relaxed, in the same magnetic order, the pressure changes by +3.52 and −3.23 GPa, which is a bulk modulus of 169 GPa. Each 1% of volume changes a by 0.25% and c by 0.50%.", "The r²SCAN+U gap changes by +24 meV when squeezed and by −27 meV when stretched, so dE/d ln V is −1.26 eV and dE/dP is 7.5 meV per GPa.", "The gap stays direct, so the least direct gap has nearly the same slope.", "The integral of the spin density's size, which is 0.30 μB per atom, changes by −0.01% when squeezed and by +0.01% when stretched, so d ln m/d ln V is 0.01."]}, "run_times": {"this_property": ["r²SCAN+U relaxation in a fixed cell, 9 runs (20 atoms, 168 k-points, spin-polarised): from 70 s (2 steps) to 2.3 min (4 steps) on 16 vCPUs (AMD EPYC), summing to 14 min.", "r²SCAN+U single point with band energies, 3 runs (20 atoms, 168 k-points, spin-polarised): from 39 s to 48 s (both of those: bands at 64 k-points) on 16 vCPUs (AMD EPYC), summing to 2.2 min.", "Together these used 4.4 vCPU-hours."]}}